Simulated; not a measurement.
{"formula": "PdMo(NH3)4O4", "space_group": "I4_1/amd", "property": "band gap under pressure", "method": {"name": "r²SCAN+rVV10, from cells of slightly less and more volume with the shape and atoms relaxed, at 0 K", "program": "dft", "known_error": "In our tests of r²SCAN on nine mostly stiff crystals without moments, the gap's dE/d ln V was on average 1.0 eV from the measured one and its dE/dP 7 meV per GPa, though a soft crystal's error per GPa can be many times that."}, "notes": ["Its molecules, chains or layers are only weakly bound to one another, so the modulus, and any slope per GPa, is rough.", "The remaining notes are on the crystal's structure and ground state.", "In a crystal of molecules, the gap in r²SCAN+rVV10 was typically 35 to 45% narrower than by G₀W₀ in our tests."], "structure": {"origin_choice": 2, "cell": {"a": 7.394, "c": 15.436}, "sites": [["Pd", "4a", 0, 0.75, 0.125], ["Mo", "4b", 0, 0.25, 0.375], ["O", "16h", 0, 0.0538, 0.3094], ["N", "16h", 0, 0.0264, 0.1254], ["H", "16h", 0, 0.0614, 0.19], ["H", "32i", 0.1113, 0.0835, 0.0968]], "relaxed_in": "r²SCAN+rVV10", "starting_structure": "a measured one from the Crystallography Open Database"}, "values": {"gap_slope_with_pressure_meV_per_GPa": 34.4, "gap_slope_with_log_volume_eV": -1.1, "least_direct_gap_slope_with_log_volume_eV": -1.21, "hydrostatic_bulk_modulus_GPa": 31.8}, "ground_state": {"method": "r²SCAN+rVV10", "program": "dft", "energy_above_hull_meV_per_atom": 0, "band_gap_eV": 3.49, "magnetic_order": "none"}, "notes_on_the_results": {"notes": ["With 2% less and more volume (steps of 0.02 in ln V), and the shape and atoms relaxed, the pressure changes by +0.67 and −0.60 GPa, which is a bulk modulus of 31.8 GPa. Each 1% of volume changes a by 0.24% and c by 0.51%.", "The r²SCAN+rVV10 gap changes by +20 meV when squeezed and by −24 meV when stretched, so dE/d ln V is −1.10 eV and dE/dP is 34.4 meV per GPa.", "The least direct gap changes by +23 meV when squeezed and by −25 meV when stretched, so its dE/d ln V is −1.21 eV and its dE/dP is 38.0 meV per GPa."]}, "run_times": {"this_property": ["r²SCAN+rVV10 relaxation in a fixed cell, 5 runs (44 atoms, 5×5×5 k-mesh): from 10 s (1 step) to 30 s (6 steps) on 16 vCPUs, summing to 83 s.", "r²SCAN+rVV10 single point with band energies, 3 runs (44 atoms, 3×3×3 k-mesh): from 9 s (bands at 33 k-points) to 11 s (bands at 32 k-points) on 16 vCPUs (Intel Xeon), summing to 31 s.", "Together these used 30 vCPU-minutes."]}}